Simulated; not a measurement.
{"formula": "Y2O2(CO3)", "space_group": "C2/c", "property": "electric field gradients and quadrupole couplings", "method": {"name": "r²SCAN", "program": "dft", "known_error": "In our tests on 74 crystals, 83 quadrupole couplings of various elements lay typically 10% from the measured ones, and within 25% four times in five, though small ones can be far off."}, "notes": ["The gradients are for atoms at rest. Vzz is the tensor's principal value of largest size. A coupling is the size of eQVzz/h, for the isotope's tabulated quadrupole moment Q (Stone, IAEA, INDC(NDS)-0833, 2021). A site's number counts its element's sites in the structure's order.", "The remaining notes are on the crystal's structure and ground state.", "The gap in r²SCAN is typically 20 to 30% too narrow, by our tests."], "caution": "Some of these results are doubtful; see the notes after them.", "structure": {"cell": {"a": 11.554, "b": 6.675, "c": 15.57, "beta": 104.47}, "sites": [["Y", "8f", 0.0525, 0.0901, 0.4078], ["Y", "8f", 0.113, 0.4192, 0.5969], ["Y", "8f", 0.2147, 0.4215, 0.9087], ["C", "4e", 0, 0.7943, 0.25], ["C", "8f", 0.1882, 0.2279, 0.2498], ["O", "4e", 0, 0.9847, 0.25], ["O", "8f", 0.0241, 0.2988, 0.8245], ["O", "8f", 0.0685, 0.4138, 0.4509], ["O", "8f", 0.104, 0.078, 0.5617], ["O", "8f", 0.1131, 0.2797, 0.178], ["O", "8f", 0.1726, 0.2687, 0.3268], ["O", "8f", 0.218, 0.3674, 0.7544], ["O", "8f", 0.2281, 0.0864, 0.9377]], "relaxed_in": "r²SCAN", "starting_structure": "a guess, made by putting other elements into another crystal's structure, and relaxing or resizing it with learned potentials"}, "values": {"sites": {"Y1": {"Vzz_1e21_V_per_m2": 2.53, "asymmetry": 0.17}, "Y2": {"Vzz_1e21_V_per_m2": -6.38, "asymmetry": 0.6}, "Y3": {"Vzz_1e21_V_per_m2": 1.9, "asymmetry": 0.36}, "C1": {"Vzz_1e21_V_per_m2": 3.24, "asymmetry": 0.13}, "C2": {"Vzz_1e21_V_per_m2": 3.25, "asymmetry": 0.1}, "O1": {"Vzz_1e21_V_per_m2": 10.1, "asymmetry": 0.96, "Vzz_axis": "along b (towards a neighbouring C)", "isotope": "17O", "quadrupole_coupling_size_MHz": 6.27, "highest_NQR_line_MHz": 1.67}, "O2": {"Vzz_1e21_V_per_m2": 12.5, "asymmetry": 0.86, "Vzz_axis": "towards a neighbouring C", "isotope": "17O", "quadrupole_coupling_size_MHz": 7.75, "highest_NQR_line_MHz": 2.1}, "O3": {"Vzz_1e21_V_per_m2": -2.99, "asymmetry": 0.05, "Vzz_axis": "towards a neighbouring Y", "isotope": "17O", "quadrupole_coupling_size_MHz": 1.85, "highest_NQR_line_MHz": 0.554}, "O4": {"Vzz_1e21_V_per_m2": -0.63, "asymmetry": 0.52, "Vzz_axis": "at 65° to its shortest bond (to Y)", "isotope": "17O", "quadrupole_coupling_size_MHz": 0.391, "highest_NQR_line_MHz": 0.112}, "O5": {"Vzz_1e21_V_per_m2": 12.4, "asymmetry": 0.91, "Vzz_axis": "towards a neighbouring C", "isotope": "17O", "quadrupole_coupling_size_MHz": 7.68, "highest_NQR_line_MHz": 2.06}, "O6": {"Vzz_1e21_V_per_m2": 12.5, "asymmetry": 0.83, "Vzz_axis": "towards a neighbouring C", "isotope": "17O", "quadrupole_coupling_size_MHz": 7.73, "highest_NQR_line_MHz": 2.1}, "O7": {"Vzz_1e21_V_per_m2": 10.3, "asymmetry": 0.95, "Vzz_axis": "towards a neighbouring C", "isotope": "17O", "quadrupole_coupling_size_MHz": 6.34, "highest_NQR_line_MHz": 1.69}, "O8": {"Vzz_1e21_V_per_m2": -0.75, "asymmetry": 0.48, "Vzz_axis": "at 75° to its shortest bond (to Y)", "isotope": "17O", "quadrupole_coupling_size_MHz": 0.461, "highest_NQR_line_MHz": 0.133}}}, "ground_state": {"method": "r²SCAN", "program": "dft", "energy_above_hull_meV_per_atom": 0, "magnetic_order": "none"}, "notes_on_the_results": {"notes": ["By Löwdin's projections, O2's p orbital along the axis of Vzz holds 1.42 electrons, and the two across it 1.73 each on average; O5's p orbital along the axis of Vzz holds 1.42 electrons, and the two across it 1.73 each on average; O6's p orbital along the axis of Vzz holds 1.42 electrons, and the two across it 1.73 each on average. These counts move charge from anions to cations, so they compare only between sites with like neighbours, and to about 0.03 electron. In our tests such counts followed large changes of a gradient, but not always those of about 10%.", "Where the asymmetry is near 1, Vzz's sign and axis say little."]}, "run_times": {"this_property": ["r²SCAN single point with electric field gradients (48 atoms, 72 k-points): 11 s on 16 vCPUs (AMD EPYC).", "r²SCAN single point (48 atoms, 72 k-points): 29 s on 16 vCPUs (AMD EPYC).", "Together these used 11 vCPU-minutes."]}}